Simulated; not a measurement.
{"formula": "C4H8N16O2", "space_group": "P-1", "property": "effective masses", "method": {"name": "r²SCAN+rVV10 without spin–orbit coupling or phonons, as the bare bands' conductivity masses, averaged over each edge's carriers at 300 K", "program": "The DFT code and BoltzTraP2 26.3.1"}, "notes": ["A carrier's mass is the harmonic mean over directions.", "The distance to the next band is the least at one k-point, among the states within 0.1 eV of the edge.", "A density-of-states mass gives the effective density of states at 300 K, and can lie under the conductivity mass where a band isn't parabolic.", "Values are capped at 50 mₑ. A heavier mass is only rough, and the interpolation's noise can make it far too light.", "Coordinates of k are in the reciprocal axes of the conventional cell."], "caution": "The crystal's structure or ground state is in some doubt; see the notes after the results.", "structure": {"cell": {"a": 8.309, "b": 8.489, "c": 9.893, "alpha": 85.5, "beta": 112.89, "gamma": 117.83}, "sites": [["C", "2i", 0.0452, 0.0778, 0.3623], ["C", "2i", 0.2184, 0.3972, 0.0019], ["C", "2i", 0.2049, 0.5015, 0.1893], ["C", "2i", 0.3723, 0.871, 0.7553], ["H", "2i", 0.0606, 0.635, 0.3565], ["H", "2i", 0.028, 0.4187, 0.3518], ["H", "2i", 0.0786, 0.8148, 0.0616], ["H", "2i", 0.2151, 0.5722, 0.4982], ["H", "2i", 0.274, 0.375, 0.9269], ["H", "2i", 0.3898, 0.3776, 0.7509], ["H", "2i", 0.4125, 0.6882, 0.3794], ["H", "2i", 0.459, 0.2232, 0.8305], ["O", "2i", 0.0218, 0.2165, 0.7043], ["O", "2i", 0.3229, 0.5872, 0.6775], ["N", "2i", 0.0275, 0.3653, 0.1197], ["N", "2i", 0.0423, 0.3032, 0.0037], ["N", "2i", 0.0935, 0.9442, 0.3606], ["N", "2i", 0.1466, 0.9586, 0.7047], ["N", "2i", 0.1319, 0.5547, 0.3823], ["N", "2i", 0.1774, 0.8284, 0.6899], ["N", "2i", 0.2113, 0.2245, 0.4444], ["N", "2i", 0.2867, 1.0083, 0.4415], ["N", "2i", 0.263, 0.6106, 0.3092], ["N", "2i", 0.3152, 1.0101, 0.1327], ["N", "2i", 0.3266, 0.5264, 0.1181], ["N", "2i", 0.3525, 0.177, 0.4899], ["N", "2i", 0.3717, 0.1742, 0.1846], ["N", "2i", 0.4315, 0.7493, 0.7443], ["N", "2i", 0.475, 0.3483, 0.8447], ["N", "2i", 0.4666, 0.9776, 0.1673]], "relaxed_in": "r²SCAN+rVV10", "starting_structure": "a measured one from the Crystallography Open Database"}, "values": {"electron_mass_mₑ": 12, "electron_masses_by_direction_mₑ": {"at 9° from b": 5.9, "at 21° from [111]": 16, "at 21° from [11−1]": "over 50"}, "electron_density_of_states_mass_mₑ": 9.3, "effective_density_of_conduction_states_at_300_K_per_cm3": 7.1e+20, "conduction_bottom_at": "zone-boundary point k = (0.5, 0, −0.5)", "distance_to_the_next_conduction_band_eV": 0.02, "hole_mass_mₑ": 7.6, "hole_masses_by_direction_mₑ": {"at 23° from [011]": 3.4, "at 15° from [01−1]": 12, "at 5° from the normal to the bc plane": "over 50"}, "hole_density_of_states_mass_mₑ": 8.2, "effective_density_of_valence_states_at_300_K_per_cm3": 5.9e+20, "valence_top_at": "zone-boundary point k = (0.5, 0, −0.5)", "distance_to_the_next_valence_band_eV": 0.01}, "ground_state": {"method": "r²SCAN+rVV10", "program": "dft", "energy_above_hull_meV_per_atom": 469, "magnetic_order": "none"}, "notes_on_the_results": {"notes": ["Electrons, whose edge lies at the zone-boundary point k = (0.5, 0, −0.5): 5.90 mₑ at 9° from b, 16.2 at 21° from [111] and 54 at 21° from [11−1], with a harmonic mean of 12.0. Their density-of-states mass, with all bands and valleys, is 9.27 mₑ. At the edge's own wavevector, the next band lies 0.16 eV higher. Among the states within 0.1 eV of the edge, that vertical distance falls to about 0.02 eV.", "Holes, whose edge lies at the zone-boundary point k = (0.5, 0, −0.5): 3.38 mₑ at 23° from [011], 11.5 at 15° from [01−1] and 95 at 5° from the normal to the bc plane, with a harmonic mean of 7.62. Their density-of-states mass, with all bands and valleys, is 8.18 mₑ. At the edge's own wavevector, the next band lies 0.14 eV lower. Among the states within 0.1 eV of the edge, that vertical distance falls to about 0.01 eV.", "The remaining notes are on the crystal's structure and ground state.", "The crystal's relaxation moved far from the starting structure.", "In our tests on crystals of molecules, so narrow a gap in r²SCAN+rVV10 was typically 25 to 40% narrower than HSE06's, which may itself be too narrow."], "on_the_method": {"known_error": "We have no test on crystals of molecules or on bands as narrow as its electrons' and holes', whose masses depend strongly on the functional, and whose real carriers often hop as small polarons."}}, "run_times": {"this_property": ["r²SCAN+rVV10 single point with band energies, 6 runs (60 atoms, 18 k-points): from 9 s (bands at 1 k-point) to 2.0 min (bands at 320 k-points) on 16 vCPUs, summing to 6.0 min.", "BoltzTraP2, band interpolation and Boltzmann transport (60 atoms, 6 bands, 322 irreducible k-points): 6 s on 4 vCPUs (AMD EPYC).", "Together these used 96 vCPU-minutes."]}}